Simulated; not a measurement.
{"formula": "SrBi2Nb2O9", "space_group": "Cmc2_1", "property": "point defect", "of": {"defect": "Sr vacancy"}, "method": {"name": "r²SCAN supercell at one k-point, searched from several starting structures in PBEsol, corrected for its size, and set against HSE06's band edges", "program": "VASP 6.6.1, with our DFT code for the band edges and the permittivity, and pydefect 0.10.1 for the correction"}, "notes": ["Charges from +4 to −2 were calculated, in a supercell of 112 atoms whose images lie 11.2 Å apart. There, at one mean-value k-point, away from Γ, VASP relaxed 48 defect structures with PBEsol, and then, with r²SCAN, the best at each charge that the defect held. A relaxation stops, often at its first step in the second functional, once it is predicted to gain under 4 meV more in the first or 8 meV in the second, and that gain is counted. One that runs out of steps may have up to 50 meV left. The size correction (after Kumagai and Oba) uses a static permittivity of 49 to 185 by axis.", "At a charge of 0 or above, the vacancy's holes can bond the anions around it in many ways. So further starting structures brought those anions together, or moved one towards the empty site. The most promising new structures, if any, were also relaxed in r²SCAN, and count where it finds them clearly lower. A still lower one isn't ruled out."], "caution": "Some of these results are doubtful; see the notes after them.", "structure": {"cell": {"a": 24.981, "b": 5.573, "c": 5.591}, "sites": [["Sr", "4a", 0, 0.25, 0], ["Bi", "8b", 0.1998, 0.2188, 0.078], ["Nb", "8b", 0.0835, 0.2504, 0.4966], ["O", "4a", 0, 0.297, 0.4636], ["O", "8b", 0.0675, 0.0188, 0.7378], ["O", "8b", 0.0847, 0.4754, 0.1987], ["O", "8b", 0.1567, 0.1833, 0.4613], ["O", "8b", 0.2501, 0.479, 0.2829]], "relaxed_in": "r²SCAN", "starting_structure": "a calculated one from the Materials Project"}, "values": {"host_band_gap_eV": 3.64, "stable_charges": [3, 2, -2], "further_charges_may_be_stable": true, "transition_levels": [{"charges": "+3/+2", "above_valence_band_eV": 0.62, "below_conduction_band_eV": 3.02}, {"charges": "+2/-2", "above_valence_band_eV": 0.88, "below_conduction_band_eV": 2.76}], "formation_energy_with_fermi_level_at_valence_band_top_eV": {"+4": 1.27, "+3": 0.85, "+2": 1.47, "+1": 2.44, "0": 3.64, "-2": 4.99}, "formation_energy_with_fermi_level_in_mid_gap_eV": 1.35, "growth_for_these_energies": {"favours_the_defect": "most", "chemical_potentials_from_elements_at_0_K_eV": {"Sr": -6.19}, "in_equilibrium_with": ["O₂ gas at 1000 K and 1 bar", "solid BiNbO₄ from the Materials Project"]}, "opposite_growth": {"chemical_potentials_from_elements_at_0_K_eV": {"Sr": -4.57}, "in_equilibrium_with": ["elemental Bi", "solid Bi₂O₃ from the Materials Project", "solid Sr₅Nb₄O₁₅ from the Materials Project"], "adds_to_formation_energy_eV": 1.62}, "unpaired_electrons": {"+3": 1, "+2": 0, "-2": 0}}, "ground_state": {"method": "r²SCAN", "program": "our DFT code", "energy_above_hull_meV_per_atom": 0, "magnetic_order": "none"}, "notes_on_the_results": {"notes": ["Aligned by the mean electrostatic potential, HSE06's valence-band top lies 0.58 eV below r²SCAN's, and its conduction-band bottom 0.26 eV above r²SCAN's, whose gap is 2.80 eV with the supercell's settings. These values leave out spin–orbit coupling, which widens the ground state's gap by 0.02 eV. Unless it is said below, a deep level stays put while those edges move, so its depth changes by that edge's shift.", "The level (+2/−2) takes more than one electron at once (negative U), and there the charge +1 lies 0.09 eV higher, 0 lies 0.41 eV higher and −1 lies 0.08 eV higher with its hole self-trapped (and its self-interaction taken out).", "At a charge of −2, its 10 nearest O (at first 2.53 to 3.05 Å away) move about 0.1 Å outwards. At a charge of +2, one O atom nearby moves 2.1 Å towards the site, and then has 2 O at 1.48 Å. At a charge of +3, with one unpaired electron and 74% of the atoms' spin on three O, one O atom nearby moves 2.2 Å towards the site, and then has 2 O at 1.34 to 1.41 Å.", "At a charge of 0 it or the atoms near it can rearrange, but the best such structure that was found misses being stable by 0.41 eV where it comes nearest: one O atom nearby moves 1.2 Å, and then has 1 O at 1.50 Å.", "At a charge of +2 the defect can capture an electron from the conduction-band bottom, which frees 2.67 eV. Its luminescence isn't settled, since with the atoms held the charge of +1 didn't stay on the defect, so these numbers are only for information. The atoms then rearrange, by 16.8 amu^½ Å in mass-weighted distance, and give 2.60 eV to phonons, so the emission peaks at 0.07 eV. Of that relaxation, 0.23 eV is the correction for the cell's size, mostly for the ions' polarisation beyond it. The motion and its forces are only those within the cell. An atom moves by 1.5 Å or more, so that distance is too long if a like site lies nearer. By the forces that set off that motion, the phonons' mean energy is 12 meV, and so the Huang–Rhys factor is 217. That makes the band 0.42 eV wide at half its height in the cold, and 0.87 eV at 300 K. The two states' parabolas cross 0.00 eV up, which is the classical barrier to capture without light. Any error in HSE06's gap passes into these energies. This capture is at the level (+2/+1), 0.97 eV above the valence-band top and 2.67 eV below the conduction-band bottom. That isn't among the levels above, since the state at a charge of +1 misses being stable by 0.09 eV where it comes nearest. In that state, with one unpaired electron and 89% of the atoms' spin on two O, one O atom nearby moves 1.9 Å, and then has 1 Nb at 1.89 Å, while one other O atom moves 1.5 Å, and two O have formed a bond of 1.33 Å.", "With the Fermi level at the valence-band top, Bi on Sr's site and a distant vacancy of Bi together cost 1.3 eV less, so there this vacancy may turn into such a pair.", "With the Fermi level at the valence-band top, the formation energy is 4.19 eV at a charge of −1. By these runs that charge is never stable.", "O₂ is taken as no richer than at 1000 K and 1 bar, and all else is at 0 K. With the Fermi level less than 1.14 eV below the conduction-band bottom its energy is below zero, so it would form until it had pushed the Fermi level back.", "By this method, the last hole at a charge of +3 is bound hardly more deeply, if at all, than one that traps itself in the perfect crystal, which gains 0.55 eV with its self-interaction avoided. So it may belong or pass to the host, and that charge may not be stable. Only the nearest neighbours are listed, so longer bonds may be left out. In such a compound of Bi and Nb, HSE06's gap may be too wide as well as too narrow, and the levels' depths err with it. The edges' error also passes into the formation energies of charged states, and of those with a shallow or localised carrier.", "The remaining notes are on the crystal's structure and ground state.", "Without spin–orbit coupling, a wide gap in r²SCAN of an oxide of Bi is typically within about 10% of the measured edge of absorption."], "on_the_method": {"known_error": "This sort of defect wasn't checked systematically, but donors' levels deeper than 0.1 eV were 0.4 eV from measured ones on average, and anion vacancies' 0.6 eV; formation energies were 0.5 eV off for Schottky and Frenkel pairs, nearly all in halides, and a like calculation of neutral oxygen vacancies was 0.8 eV off."}}, "run_times": {"this_property": ["Our DFT code, r²SCAN single point (28 atoms, 36 k-points): 16 s on 4 vCPUs (Intel Xeon 6975P-C).", "Our DFT code, HSE06 single point (28 atoms, 36 k-points): 2.2 min on 16 vCPUs (AMD EPYC).", "Our DFT code, HSE06 single point with band energies (28 atoms, 36 k-points, bands at 1 k-point): 3.3 min on 16 vCPUs (AMD EPYC).", "Our DFT code, r²SCAN single point with band energies (28 atoms, 72 k-points, bands at 4 k-points): 15 s on 16 vCPUs (AMD EPYC).", "Our DFT code, r²SCAN DFPT Γ-point phonons, permittivity and Born charges with their ground state (28 atoms, 48 k-points, further k-points of its own for the field's response): 3.0 min on 16 vCPUs (AMD EPYC).", "pydefect, finite-size charge corrections, 54 runs: 2 to 7 s each on 4 vCPUs (AMD EPYC), summing to 2.6 min.", "Its runs, timed or not, include those on the perfect crystal, and any on an element, but not those behind its hull of competing phases."]}}